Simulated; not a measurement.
{"formula": "BaAlGeH", "space_group": "P3m1", "property": "spin–orbit splittings at the band edges", "method": {"name": "r²SCAN with spin–orbit coupling", "program": "dft", "known_error": "In our tests on 11 semiconductors with no atom heavier than tellurium, r²SCAN's split-off energies were typically 5% under the measured ones (in Carrier and Wei, arXiv:cond-mat/0403409), while its gaps are usually too narrow, and its spin splittings have had only one test against measurement (Sakano et al., arXiv:1205.3005)."}, "notes": ["The bands, and so the gap, were made self-consistent with spin–orbit coupling, with no atom moved.", "Coordinates of k are in the reciprocal axes of the conventional cell."], "values": {"r²SCAN_gap_without_the_coupling_eV": 1.02, "r²SCAN_gap_with_the_coupling_eV": 0.96, "valence_top_at": "near k = (0.02, 0.01, 0.5)", "conduction_bottom_at": "near k = (0.46, 0, 0.13)", "valence_spin_splitting_meV": 20, "valence_spin_splitting_coefficient_α_eV_Å": "under 0.05", "conduction_spin_splitting_meV": 18}, "structure": {"cell": {"a": 4.345, "c": 5.264}, "sites": [["Ba", "1a", 0, 0, 0], ["Al", "1b", "1/3", "2/3", 0.4603], ["Ge", "1c", "2/3", "1/3", 0.5478], ["H", "1b", "1/3", "2/3", 0.1334]], "relaxed_in": "r²SCAN", "starting_structure": "a measured one, of the deuterated compound, from the Crystallography Open Database"}, "ground_state": {"method": "r²SCAN", "program": "dft", "energy_above_hull_meV_per_atom": 0, "magnetic_order": "none"}, "notes_on_the_results": {"notes": ["Without the coupling, neither edge is a threefold level that lies clear of the other bands, so no split-off energy is given.", "Spins at the valence edge: the band's two branches lie 20 meV apart. The edge lies 0.038 Å⁻¹ from A, where time reversal makes them meet, and 14 meV higher than the band there. Near A they have no splitting that is linear in k, or one with a coefficient under 0.05 eV Å.", "Spins at the conduction edge: the band's two branches lie 18 meV apart. The edge lies 0.165 Å⁻¹ from M, where time reversal makes them meet, and 16 meV lower than the band there. Near M they part by 2αk, with α of 0.23 eV Å along [0 1 0], 0.08 roughly along [0 0 1], and next to nothing at right angles to both. But the edge lies in a direction in which they part far less, so it has been moved by something else, and no linear coefficient describes it.", "The remaining notes are on the crystal's structure and ground state.", "At its size, the gap in r²SCAN is typically 20 to 40% too narrow, by our tests, and can be under half the real one."]}, "run_times": {"this_property": ["r²SCAN+SOC single point with band energies (4 atoms, 135 k-points, with a search for the band edges over many further k-points): 7 s on 16 vCPUs (AMD EPYC)."]}}